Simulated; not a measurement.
{"formula": "Tl5PSe4Br2", "space_group": "Amm2", "property": "electric field gradients and quadrupole couplings", "method": {"name": "r²SCAN+rVV10", "program": "dft", "known_error": "In our tests on 74 crystals, 83 quadrupole couplings of various elements lay typically 10% from the measured ones, and within 25% four times in five, though small ones can be far off."}, "notes": ["The gradients are for atoms at rest. Vzz is the tensor's principal value of largest size. A coupling is the size of eQVzz/h, for the isotope's tabulated quadrupole moment Q (Stone, IAEA, INDC(NDS)-0833, 2021). A site's number counts its element's sites in the structure's order.", "Spin–orbit coupling is left out, which can move the gradients at and beside Tl. In our tests it moved some heavy elements' by next to nothing, and Bi's in Bi₂Se₃ by over half.", "We haven't compared a gradient at Tl1 and Tl2 with measurement, so the known error doesn't cover it.", "The remaining notes are on the crystal's structure and ground state.", "Without spin–orbit coupling, a narrow gap in r²SCAN+rVV10 of a compound of Sb, Te, Hg or Tl can be too wide as well as too narrow.", "With spin–orbit coupling a gap in r²SCAN+rVV10 is usually too narrow, so it needn't be nearer the real one than the gap without."], "caution": "The crystal's structure or ground state is in some doubt; see the notes after the results.", "values": {"sites": {"Tl1": {"Vzz_1e21_V_per_m2": -2.91, "asymmetry": 0.02}, "Tl2": {"Vzz_1e21_V_per_m2": -6.43, "asymmetry": 0.56}, "P": {"Vzz_1e21_V_per_m2": -0.098, "asymmetry": 0.06}, "Se1": {"Vzz_1e21_V_per_m2": 43.0, "asymmetry": 0.14}, "Se2": {"Vzz_1e21_V_per_m2": 41.8, "asymmetry": 0.01}, "Br": {"Vzz_1e21_V_per_m2": -6.2, "asymmetry": 0.05, "Vzz_axis": "at 81° to its shortest bond (to Tl)", "isotope": "79Br", "quadrupole_coupling_size_MHz": 46.3, "highest_NQR_line_MHz": 23.2}}}, "structure": {"cell": {"a": 9.69, "b": 9.731, "c": 8.079}, "sites": [["Tl", "2a", 0, 0, 0], ["Tl", "8f", 0.2602, 0.1821, 0.4215], ["P", "2b", 0.5, 0, -0.0181], ["Se", "4c", 0.3115, 0, 0.8265], ["Se", "4e", 0.5, 0.1879, 0.1366], ["Br", "4d", 0, 0.2064, 0.6882]], "relaxed_in": "r²SCAN+rVV10", "starting_structure": "a calculated one from the Alexandria database"}, "ground_state": {"method": "r²SCAN+rVV10", "program": "dft", "energy_above_hull_meV_per_atom": 44, "magnetic_order": "none"}, "notes_on_the_results": {"notes": ["Among the atoms of Br, Vzz lies along 2 different directions.", "By Löwdin's projections, Br's p orbital along the axis of Vzz holds 1.83 electrons, and the two across it 1.76 each on average. These counts move charge from anions to cations, so they compare only between sites with like neighbours, and to about 0.03 electron. In our tests an imbalance of under 0.2 electron followed the gradient poorly.", "The remaining notes are on the crystal's structure and ground state.", "The crystal's relaxation moved far from the starting structure."]}, "run_times": {"this_property": ["r²SCAN+rVV10 single point with electric field gradients (12 atoms, 108 k-points): 54 s on 4 vCPUs (Intel Xeon).", "r²SCAN+rVV10 single point (12 atoms, 108 k-points): 70 s on 4 vCPUs (Intel Xeon).", "Together these used 8.3 vCPU-minutes."]}}